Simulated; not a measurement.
{"formula": "Er6Ni2Ga", "space_group": "Immm", "property": "plasma frequency and Fermi velocity", "method": {"name": "r²SCAN", "program": "Our DFT code and BoltzTraP2 26.3.1", "known_error": "In our tests on 28 metals, its plasma frequencies missed the measured ones by 13% in the median and were mostly too high, most of all in the magnets Fe and FeSn, at 1.7 and 2.6 times the measured."}, "notes": ["BoltzTraP2 interpolated the bands from 1530 irreducible k-points. The sums over the Fermi surface are at 300 K, without spin–orbit coupling. The plasma frequency is Drude's, unscreened. All electrons are taken to have one mean free path λ, which isn't calculated. Correlations that make electrons heavier are left out.", "The remaining notes are on the crystal's structure and ground state.", "Er is calculated as trivalent, with its 4f electrons held in the core, so their moment and levels are left out. Its PAW file is pslibrary's, regenerated with an added f projector that was set by agreement with VASP."], "values": {"plasma_frequency_eV": 1.78, "rms_fermi_velocity_1e5_m_per_s": 1.85, "resistivity_times_mean_free_path_1e-16_ohm_m2": 32.2, "lowest_plasma_frequency_eV": 1.66, "highest_plasma_frequency_eV": 2.01, "resistivity_times_mean_free_path_along_best_axis_1e-16_ohm_m2": 26.2, "resistivity_times_mean_free_path_along_worst_axis_1e-16_ohm_m2": 37.9}, "structure": {"cell": {"a": 9.156, "b": 9.447, "c": 9.737}, "sites": [["Er", "8l", 0, 0.3031, 0.2352], ["Er", "8m", 0.1939, 0, 0.1727], ["Er", "8n", 0.2841, 0.3204, 0], ["Ni", "4g", 0, 0.1507, 0], ["Ni", "4i", 0, 0, 0.3781], ["Ga", "2b", 0, 0.5, 0.5], ["Ga", "2d", 0.5, 0, 0.5]], "relaxed_in": "r²SCAN", "starting_structure": "a calculated one from the Materials Project"}, "ground_state": {"method": "r²SCAN", "program": "our DFT code", "energy_above_hull_meV_per_atom": 0, "magnetic_order_without_4f_moments": "none"}, "notes_on_the_results": {"notes": ["The plasma frequency is 2.01 eV along a, 1.67 along b and 1.66 along c, with a root mean square of 1.78. On their own k-mesh, these sums have 0.83 states per eV and atom at the Fermi level.", "The resistivity times λ is 26.2 × 10⁻¹⁶ Ω m² along a, 34.9 along c and 37.9 along b, with a harmonic mean of 32.2."]}, "run_times": {"this_property": ["Our DFT code, r²SCAN single point with band energies, 10 runs (18 atoms, 108 k-points): from 17 s (bands at 38 k-points) to 85 s (bands at 320 k-points) on 16 vCPUs (AMD EPYC), summing to 10 min.", "BoltzTraP2, band interpolation and Boltzmann transport, 5 runs (18 atoms, 9 bands): from 4 s (38 irreducible k-points) to 17 s (1,530 irreducible k-points) on 4 vCPUs (AMD EPYC), summing to 36 s.", "Together these used 2.8 vCPU-hours."]}}